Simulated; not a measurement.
{"formula": "HfZr2Rh4As4", "space_group": "Pm", "property": "relaxed structure and formation energy", "method": {"name": "r²SCAN", "program": "dft", "known_error": "On compounds other than oxides and halides in our tests, it missed measured formation enthalpies by 0.06 eV per atom and volumes by 1.6% on average. Its competing phases and elements may have used any of our builds. Put on one zero, their energies agreed within 0.13 meV per atom in nine of ten, but about one magnetic run in fifty ended in another state."}, "notes": ["A learned potential took the relaxation's first steps, and DFT finished it. No distortion of lower symmetry was looked for, except any that an order of spins or orbitals brings, so the crystal may be unstable against one.", "The values with spin–orbit coupling rest on a further run, with no atom moved. All the others leave it out.", "The hull is built from a list of measured and predicted phases of these elements, in the same method. Most of those were relaxed by a learned potential and then loosely by DFT, which in a few left the potential's cell as it was.", "In our tests the cohesive energies of 22 transition metals missed by 0.4 eV per atom on average, and a compound carries its elements' errors in proportion.", "The states at the Fermi level are averaged over about 0.1 eV.", "A label such as Zr1 counts that element's sites, in the structure's order.", "Our list of phases has no other structure of this formula, so none was compared."], "structure": {"cell": {"a": 6.484, "b": 3.961, "c": 7.464, "beta": 90.9}, "sites": [["Hf", "1a", 0, 0, 0], ["Zr", "1b", 0.0582, 0.5, 0.6308], ["Zr", "1b", 0.5474, 0.5, 0.4782], ["Rh", "1a", 0.3561, 0, 0.7491], ["Rh", "1a", 0.8708, 0, 0.3701], ["Rh", "1b", 0.1514, 0.5, 0.2516], ["Rh", "1b", 0.6761, 0.5, 0.8616], ["As", "1a", 0.2678, 0, 0.4148], ["As", "1a", 0.7543, 0, 0.6879], ["As", "1b", 0.3063, 0.5, 0.9505], ["As", "1b", 0.77, 0.5, 0.1789]], "relaxed_in": "r²SCAN", "before_relaxation": {"source": "a calculated one from the Open Quantum Materials Database", "space_group": "Pm", "cell": {"a": 6.511, "b": 3.976, "c": 7.54, "beta": 90.81}, "sites": [["Hf", "1a", 0, 0, 0], ["Zr", "1b", 0.0595, 0.5, 0.6315], ["Zr", "1b", 0.5488, 0.5, 0.4819], ["Rh", "1a", 0.358, 0, 0.7498], ["Rh", "1a", 0.8718, 0, 0.3701], ["Rh", "1b", 0.153, 0.5, 0.2507], ["Rh", "1b", 0.6784, 0.5, 0.8648], ["As", "1a", 0.27, 0, 0.4148], ["As", "1a", 0.7564, 0, 0.6884], ["As", "1b", 0.3075, 0.5, 0.9507], ["As", "1b", 0.7682, 0.5, 0.1806]]}}, "values": {"formation_energy_eV_per_atom": -0.939, "energy_above_hull_meV_per_atom": 89, "cohesive_energy_eV_per_atom": 5.57, "band_gap_eV": 0.0, "states_at_fermi_level_per_eV_per_atom": 0.64, "unenhanced_sommerfeld_coefficient_mJ_per_K2_per_mol_of_atoms": 1.51, "density_g_per_cm3": 9.29, "volume_Å3_per_atom": 17.43, "magnetic_order": "none", "formation_energy_with_spin_orbit_eV_per_atom": -0.937, "band_gap_with_spin_orbit_eV": 0.0, "states_at_fermi_level_with_spin_orbit_per_eV_per_atom": 0.64, "dimensions_of_bonding": 3, "is_polar": true, "nearest_neighbours_Å": {"Rh–As": 2.43, "Zr–As": 2.68, "Hf–As": 2.8}, "neighbours": {"Hf": "5 As (1 at 2.80 and 4 at 2.83 Å), 6 Rh at 2.89 to 3.05 Å and 2 Zr at 3.42 Å [1 more As at 3.53 Å]", "Zr1": "5 As (2 at 2.83, 1 at 2.86 and 2 at 2.90 Å), 6 Rh (3 at 2.90, 2 at 3.02 and 1 at 3.04 Å), 2 Zr at 3.39 and 3.49 Å and 2 Hf at 3.42 Å [1 more As at 3.83 Å]", "Zr2": "5 As (1 at 2.68, 2 at 2.72 and 2 at 2.85 Å), 6 Rh at 2.97 to 3.10 Å and 2 Zr at 3.39 and 3.49 Å", "Rh1 and Rh2": "4 As at 2.50 to 2.63 Å, 4 Zr at 2.90 to 3.10 Å, 2 Rh at 2.84 to 2.98 Å and 1 Hf at 2.90 to 3.00 Å", "Rh3 and Rh4": "4 As at 2.43 to 2.52 Å, 2 Rh at 2.84 to 2.98 Å, 2 Hf at 2.89 to 3.05 Å and 2 Zr at 2.90 to 3.05 Å", "As1": "4 Rh (2 at 2.44, 1 at 2.55 and 1 at 2.59 Å) and 4 Zr (2 at 2.72 and 2 at 2.90 Å)", "As2": "4 Rh (2 at 2.43, 1 at 2.50 and 1 at 2.63 Å), 1 Hf at 2.80 Å and 4 Zr (2 at 2.83 and 2 at 2.85 Å)", "As3 and As4": "4 Rh at 2.44 to 2.52 Å, 2 Hf at 2.83 Å and 1 Zr at 2.68 to 2.86 Å"}, "shortest_distances_of_other_pairs_Å": {"Hf–Hf": 3.96}, "lowest_mixture_of_other_formulas": [{"formula": "ZrRhAs", "space_group": "Pnma", "share_of_atoms": 0.545, "formation_energy_eV_per_atom": -1.164, "structure_is_by_analogy": true}, {"formula": "HfRhAs", "space_group": "F-43m", "share_of_atoms": 0.195, "formation_energy_eV_per_atom": -1.073, "structure_is_from": "Alexandria"}, {"formula": "RhAs2", "space_group": "P2_1/c", "share_of_atoms": 0.156, "formation_energy_eV_per_atom": -0.568, "structure_is_from": "the Materials Project"}, {"formula": "Hf2Rh5As", "space_group": "Pbam", "share_of_atoms": 0.104, "formation_energy_eV_per_atom": -0.911, "structure_is_by_analogy": true}], "energy_above_that_mixture_meV_per_atom": 89}, "notes_on_the_results": {"notes": ["Through its 5 As, Hf shares edges with 2 Hf, 2 Zr and 6 Rh, and corners with 4 Zr and 8 Rh. Through its 5 As, Zr1 shares edges with 2 Hf, 4 Zr and 6 Rh, and corners with 4 Zr (Zr–As–Zr 136 to 137°) and 8 Rh. Through its 5 As, Zr2 shares edges with 4 Zr and 6 Rh, and corners with 4 Hf, 4 Zr (Zr–As–Zr 136 to 137°) and 8 Rh. Through their 4 As, Rh1 and Rh2 each share edges with 1 Hf, 4 Zr and 2 Rh, and corners with 3 Hf, 2 Zr and 8 Rh (Rh–As–Rh 104 to 128°). Through its 4 As, Rh3 shares edges with 2 Hf, 2 Zr and 2 Rh, and corners with 6 Zr and 8 Rh (Rh–As–Rh 109 to 130°). Through its 4 As, Rh4 shares edges with 2 Hf, 2 Zr and 2 Rh, and corners with 2 Hf, 6 Zr and 8 Rh (Rh–As–Rh 110 to 130°).", "The formation energy is relative to hcp Hf, ω-Zr (lower in r²SCAN than its usual form), fcc Rh and black As (not its usual form).", "No lower state came from starting with parallel or opposed spins."]}, "run_times": {"relaxation_and_ground_state": ["The learned potential PET-MAD, first guess at the structure, which DFT may not use (11 atoms): 10 s on 4 vCPUs (AMD EPYC).", "r²SCAN single point, 2 runs (11 atoms): 25 s (54 k-points, spin-polarised) and 37 s (168 k-points, light settings) on 4 vCPUs (Intel Xeon).", "r²SCAN single point, 11 runs (11 atoms): from 8 s (168 k-points, spin-polarised, light settings) to 37 s (450 k-points) on 16 vCPUs, summing to 3.6 min.", "r²SCAN relaxation (11 atoms, 210 k-points, 7 steps): 38 s on 16 vCPUs (Intel Xeon).", "r²SCAN single point with band energies (11 atoms, 240 k-points, bands at 337 k-points): 31 s on 16 vCPUs (Intel Xeon).", "r²SCAN single point with density of states (11 atoms, 96 k-points, 768-point k-mesh for the density of states): 12 s on 16 vCPUs (AMD EPYC).", "r²SCAN+SOC single point with density of states (11 atoms, 96 k-points, 768-point k-mesh for the density of states): 1.9 min on 16 vCPUs (Intel Xeon).", "Together these used 1.9 vCPU-hours."]}}